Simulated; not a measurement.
{"material": "V on O-terminated diamond(111)", "family": "contacts to diamond", "design": {"semiconductor": "diamond", "face": "(111)", "contact": "V", "termination": "O"}, "name": "V on O-terminated diamond(111)", "semiconductor": "diamond", "semiconductor_face": "(111)", "contact": "V", "contact_structure": "bcc", "contact_space_group": "Im-3m", "spin": "none, so any magnetic order is left out", "terminating_element": "O", "segregated_element": null, "method": "Periodic cells of alternating semiconductor and contact, each with two interfaces and its own orientation of the contact, which takes the strain. The learned potential PET-MAD chose each cell's endings and arrangement. Our DFT code then relaxed all but the semiconductor's middle in r²SCAN (PAW, 480 eV). A barrier joins r²SCAN's Fermi level to the bulk's HSE06 band edges through the electrostatic potential in that middle, with spin–orbit coupling in the valence edge. It and the interface energy are means of the cell's two interfaces. The interface energy is against the bulk semiconductor and the strained contact, whose strain energy is the learned potential's, at the chemical potentials given, which are in the middle of any range that is left free, and against the pure element for any added atoms. That with no reservoir has each cell at the potentials that favour it least, of those that the two crystals allow. A relaxation has settled once its forces are under 0.12 eV/Å and the next step promises under 0.03 eV, or once they are under 0.35 eV/Å and two steps have gained under 0.03 eV.", "check_against_measurements": {"summary": "This method failed its comparison with measurements on such contacts. Against published hole barriers of 38 contacts on bare or terminated diamond, it was 0.62 eV off (root mean square), and 0.31 eV too high on average. The difference between two contacts or terminations was 0.66 eV off, which ties with the 0.67 eV of predicting none. Compounds and interface energies are unchecked. That comparison came before terminated faces were made to keep their order, and a rerun of most of those cases was no better. The calculated gap is 5.30 eV, against a measured 5.47 (as quoted by Baumann and Nemanich, Journal of Applied Physics 83, 2072, 1998). So these values are this method's, and aren't known to be a real contact's.", "properties": {}}, "notes": ["with one cell, the barrier is that of the arrangement found, and another search could give a different one", "the interface energy includes the added atoms' binding, against their own gas or crystal, so it can be negative", "every interface is clean and at 0 K; the search lets the outer 3 to 4 Å of each crystal mix, which for a reactive metal can take up most or all of the contact, as that may be only 11 Å thick", "the search is short and can miss the lowest arrangement, and the barriers have no image lowering or band bending", "the k-mesh is shifted to leave out the zone's centre, so states at a band's very edge aren't sampled; a negative barrier means that the Fermi level lies in the band, and its size is rough", "VASP supplied the band edges' small steps from the k-mesh to the true extrema, and the spin–orbit shift", "each face has one terminating atom for each of its outer atoms, and the search favoured arrangements that keep that layer on it under the contact"], "electron_barrier_eV": 2.53, "hole_barrier_eV": 2.76, "hse06_band_gap_eV": 5.3, "interface_energy_J_per_m2": -6.46, "interface_energy_with_no_reservoir_J_per_m2": -6.46, "values_are": "means over the cells", "cells_without_a_result": 0, "barrier_standard_error_eV": 0.52, "barrier_standard_error_is": "from the 0.52 eV by which such a contact's cells usually scatter", "chemical_potentials_against_the_elements_eV": {"C": 0.0, "V": 0.0}, "cells": [{"contact_face": "(110)", "contact_strains_percent": [5.5, -5.5], "area_angstrom2": 43.9, "formula": "C144O16V49", "electron_barrier_eV": 2.53, "hole_barrier_eV": 2.76, "interface_energy_J_per_m2": -6.46, "k_mesh": [6, 4, 1], "largest_force_eV_per_angstrom": 0.296, "relaxation_settled": true, "thickest_mixed_layer_angstrom": 0.0, "contact_atoms": 49, "contact_atoms_over_3.6_angstrom_from_the_semiconductors": 35, "structure_from_the_learned_potential": {"lattice_angstrom": [[5.035, 0.0, 0.0], [0.0, 8.722, 0.0], [-0.325, -2.162, 35.512]], "species": ["V", "V", "V", "V", "V", "V", "V", "V", "V", "V", "V", "V", "V", "V", "O", "O", "O", "O", "O", "O", "O", "O", "C", "C", "C", "C", "C", "C", "C", "C", "C", "C", "C", "C", "C", "C", "C", "C", "C", "C", "C", "C", "C", "C", "C", "C", "C", "C", "C", "C", "C", "C", "C", "C", "C", "C", "C", "C", "C", "C", "C", "C", "C", "C", "C", "C", "C", "C", "C", "C", "C", "C", "C", "C", "C", "C", "C", "C", "C", "C", "C", "C", "C", "C", "C", "C", "C", "C", "C", "C", "C", "C", "C", "C", "C", "C", "C", "C", "C", "C", "C", "C", "C", "C", "C", "C", "C", "C", "C", "C", "C", "C", "C", "C", "C", "C", "C", "C", "C", "C", "C", "C", "C", "C", "C", "C", "C", "C", "C", "C", "C", "C", "C", "C", "C", "C", "C", "C", "C", "C", "C", "C", "C", "C", "C", "C", "C", "C", "C", "C", "C", "C", "C", "C", "C", "C", "C", "C", "C", "C", "C", "C", "C", "C", "C", "C", "O", "O", "O", "O", "O", "O", "O", "O", "V", "V", "V", "V", "V", "V", "V", "V", "V", "V", "V", "V", "V", "V", "V", "V", "V", "V", "V", "V", "V", "V", "V", "V", "V", "V", "V", "V", "V", "V", "V", "V", "V", "V", "V"], "cartesian_positions_angstrom": [[4.606, 2.143, -13.512], [2.333, 0.923, -13.478], [3.749, 4.565, -13.485], [2.876, 7.078, -13.426], [1.662, 3.383, -13.453], [0.756, 5.822, -13.409], [0.103, 8.369, -13.156], [0.003, 4.33, -11.242], [2.485, 4.421, -11.243], [3.681, 2.116, -11.243], [1.173, 2.023, -11.227], [2.574, 8.706, -11.206], [3.89, 6.609, -11.206], [1.272, 6.667, -11.157], [2.46, 2.908, -9.912], [5.008, 2.883, -9.902], [3.779, 5.092, -9.896], [1.244, 5.118, -9.887], [1.268, 0.69, -9.882], [3.775, 0.724, -9.882], [0.021, 7.285, -9.85], [2.565, 7.265, -9.846], [3.772, 0.731, -8.496], [1.261, 0.722, -8.493], [2.502, 2.906, -8.49], [5.026, 2.904, -8.483], [0.006, 7.273, -8.47], [3.778, 5.089, -8.478], [1.253, 5.094, -8.47], [2.527, 7.27, -8.45], [3.765, 3.632, -7.982], [5.033, 1.45, -7.973], [1.253, 3.636, -7.972], [-0.002, 5.818, -7.956], [2.518, 5.812, -7.96], [2.513, 1.455, -7.971], [3.781, 8.001, -7.955], [1.262, 7.998, -7.95], [1.264, 7.995, -6.414], [1.251, 3.632, -6.423], [5.037, 1.451, -6.425], [-0.001, 5.814, -6.417], [2.519, 5.814, -6.419], [3.772, 3.634, -6.428], [3.779, 7.996, -6.417], [2.515, 1.456, -6.425], [0.001, -0.002, -5.909], [2.522, 8.724, -5.906], [3.777, 2.181, -5.914], [3.777, 6.54, -5.902], [2.514, 4.36, -5.911], [1.26, 6.54, -5.906], [1.256, 2.178, -5.909], [5.031, 4.36, -5.909], [3.772, 2.183, -4.37], [3.779, 6.544, -4.363], [0.002, -0.002, -4.368], [2.518, 4.361, -4.367], [-0.004, 4.356, -4.367], [1.257, 2.178, -4.365], [1.263, 6.536, -4.367], [2.521, 8.723, -4.368], [3.777, 5.09, -3.854], [1.255, 5.082, -3.853], [0.006, 7.266, -3.854], [3.781, 0.73, -3.854], [2.518, 7.269, -3.852], [1.259, 0.723, -3.852], [-0.002, 2.903, -3.855], [2.514, 2.908, -3.854], [3.777, 5.088, -2.313], [1.259, 5.088, -2.313], [0.0, 7.268, -2.313], [3.777, 0.727, -2.313], [2.518, 7.268, -2.313], [1.259, 0.727, -2.313], [0.0, 2.907, -2.313], [2.518, 2.907, -2.313], [0.0, 5.814, -1.799], [2.518, 5.814, -1.799], [1.259, 7.995, -1.799], [0.0, 1.454, -1.799], [3.777, 7.995, -1.799], [2.518, 1.454, -1.799], [1.259, 3.634, -1.799], [3.777, 3.634, -1.799], [0.0, 5.814, -0.257], [2.518, 5.814, -0.257], [1.259, 7.995, -0.257], [0.0, 1.454, -0.257], [3.777, 7.995, -0.257], [2.518, 1.454, -0.257], [1.259, 3.634, -0.257], [3.777, 3.634, -0.257], [1.259, 6.541, 0.257], [3.777, 6.541, 0.257], [2.518, 8.722, 0.257], [1.259, 2.18, 0.257], [0.0, 0.0, 0.257], [3.777, 2.18, 0.257], [2.518, 4.361, 0.257], [0.0, 4.361, 0.257], [1.259, 6.541, 1.799], [3.777, 6.541, 1.799], [2.518, 8.722, 1.799], [1.259, 2.18, 1.799], [0.0, 0.0, 1.799], [3.777, 2.18, 1.799], [2.518, 4.361, 1.799], [0.0, 4.361, 1.799], [2.518, 7.268, 2.313], [0.0, 7.268, 2.313], [3.777, 0.727, 2.313], [2.518, 2.907, 2.313], [1.259, 0.727, 2.313], [0.0, 2.907, 2.313], [3.777, 5.088, 2.313], [1.259, 5.088, 2.313], [2.516, 7.269, 3.852], [-0.002, 7.266, 3.853], [3.775, 0.722, 3.855], [2.515, 2.907, 3.855], [1.261, 0.725, 3.854], [-0.002, 2.903, 3.854], [3.774, 5.086, 3.852], [1.256, 5.088, 3.854], [2.519, 1.454, 4.364], [1.255, 3.634, 4.362], [2.516, 5.814, 4.36], [3.776, 7.991, 4.367], [-0.004, 5.813, 4.362], [1.257, 7.994, 4.366], [3.776, 3.632, 4.362], [0.001, 1.45, 4.36], [2.511, 5.808, 5.9], [3.775, 7.994, 5.905], [5.03, 5.806, 5.9], [2.518, 1.457, 5.908], [1.253, 7.991, 5.905], [1.26, 3.632, 5.905], [3.778, 3.632, 5.904], [5.031, 1.455, 5.903], [2.513, 0.002, 6.406], [-0.002, 8.726, 6.413], [3.77, 6.536, 6.406], [1.251, 6.532, 6.409], [3.779, 2.181, 6.425], [1.259, 2.181, 6.419], [2.519, 4.355, 6.418], [5.037, 4.356, 6.423], [3.763, 6.536, 7.942], [5.03, -0.006, 7.951], [2.51, -0.003, 7.947], [1.247, 6.533, 7.944], [2.518, 4.359, 7.961], [1.262, 2.177, 7.971], [3.777, 2.177, 7.974], [-0.005, 4.362, 7.972], [2.5, 7.264, 8.441], [3.774, 0.717, 8.461], [5.021, 7.259, 8.461], [1.254, 0.721, 8.467], [0.007, 2.909, 8.477], [2.525, 2.908, 8.482], [3.77, 5.094, 8.487], [1.26, 5.082, 8.486], [2.464, 7.264, 9.836], [5.004, 7.247, 9.841], [1.257, 5.082, 9.871], [3.767, 5.124, 9.877], [3.786, 0.69, 9.876], [1.25, 0.714, 9.886], [0.027, 2.926, 9.895], [2.568, 2.901, 9.904], [3.75, 7.867, 11.149], [1.135, 7.921, 11.195], [2.456, 5.828, 11.197], [3.855, 3.787, 11.218], [1.345, 3.696, 11.235], [2.542, 1.387, 11.234], [5.026, 1.478, 11.232], [4.918, 6.158, 13.132], [4.281, 8.716, 13.409], [3.364, 2.426, 13.45], [2.156, 7.458, 13.417], [1.28, 1.25, 13.478], [2.685, 4.885, 13.473], [0.414, 3.67, 13.507], [3.454, 6.811, 15.509], [1.26, 5.592, 15.542], [4.149, 4.331, 15.562], [2.707, 0.578, 15.608], [0.571, 8.02, 15.573], [1.984, 3.092, 15.635], [4.87, 1.794, 15.626], [1.985, 7.411, 17.75], [4.868, 6.186, 17.752], [2.717, 4.962, 17.75], [1.269, 1.201, 17.754], [4.147, 8.648, 17.756], [0.556, 3.726, 17.749], [3.433, 2.452, 17.754], [0.551, 8.044, 19.943], [3.44, 6.782, 19.958], [1.25, 5.561, 19.992], [4.868, 1.857, 19.884], [2.718, 0.561, 19.871], [4.134, 4.353, 19.932], [1.996, 3.075, 19.899]]}, "structure_relaxed_in_r2scan": {"lattice_angstrom": [[5.035, 0.0, 0.0], [0.0, 8.722, 0.0], [-0.279, -2.101, 35.398]], "species": ["V", "V", "V", "V", "V", "V", "V", "V", "V", "V", "V", "V", "V", "V", "O", "O", "O", "O", "O", "O", "O", "O", "C", "C", "C", "C", "C", "C", "C", "C", "C", "C", "C", "C", "C", "C", "C", "C", "C", "C", "C", "C", "C", "C", "C", "C", "C", "C", "C", "C", "C", "C", "C", "C", "C", "C", "C", "C", "C", "C", "C", "C", "C", "C", "C", "C", "C", "C", "C", "C", "C", "C", "C", "C", "C", "C", "C", "C", "C", "C", "C", "C", "C", "C", "C", "C", "C", "C", "C", "C", "C", "C", "C", "C", "C", "C", "C", "C", "C", "C", "C", "C", "C", "C", "C", "C", "C", "C", "C", "C", "C", "C", "C", "C", "C", "C", "C", "C", "C", "C", "C", "C", "C", "C", "C", "C", "C", "C", "C", "C", "C", "C", "C", "C", "C", "C", "C", "C", "C", "C", "C", "C", "C", "C", "C", "C", "C", "C", "C", "C", "C", "C", "C", "C", "C", "C", "C", "C", "C", "C", "C", "C", "C", "C", "C", "C", "O", "O", "O", "O", "O", "O", "O", "O", "V", "V", "V", "V", "V", "V", "V", "V", "V", "V", "V", "V", "V", "V", "V", "V", "V", "V", "V", "V", "V", "V", "V", "V", "V", "V", "V", "V", "V", "V", "V", "V", "V", "V", "V"], "cartesian_positions_angstrom": [[4.597, 2.114, -13.491], [2.303, 0.892, -13.472], [3.744, 4.568, -13.488], [2.848, 7.053, -13.44], [1.699, 3.336, -13.447], [0.751, 5.77, -13.413], [0.074, 8.319, -13.185], [-0.004, 4.339, -11.235], [2.484, 4.402, -11.218], [3.703, 2.137, -11.238], [1.179, 2.02, -11.24], [2.593, 8.719, -11.22], [3.88, 6.59, -11.209], [1.27, 6.654, -11.166], [2.463, 2.915, -9.896], [5.011, 2.884, -9.897], [3.78, 5.089, -9.883], [1.242, 5.119, -9.875], [1.272, 0.681, -9.88], [3.789, 0.73, -9.877], [0.02, 7.299, -9.848], [2.57, 7.264, -9.861], [3.776, 0.733, -8.499], [1.267, 0.72, -8.501], [2.504, 2.911, -8.484], [5.028, 2.9, -8.487], [0.008, 7.266, -8.478], [3.779, 5.087, -8.474], [1.255, 5.092, -8.47], [2.531, 7.272, -8.464], [3.773, 3.633, -7.974], [5.038, 1.449, -7.978], [1.25, 3.634, -7.968], [-0.0, 5.812, -7.956], [2.52, 5.814, -7.962], [2.516, 1.456, -7.971], [3.785, 8.0, -7.964], [1.265, 7.995, -7.961], [1.262, 7.995, -6.422], [1.254, 3.635, -6.419], [5.04, 1.454, -6.431], [-0.001, 5.819, -6.419], [2.516, 5.813, -6.419], [3.776, 3.631, -6.424], [3.782, 7.996, -6.426], [2.517, 1.448, -6.426], [0.001, 0.002, -5.911], [2.522, 8.716, -5.906], [3.777, 2.176, -5.915], [3.774, 6.542, -5.908], [2.518, 4.359, -5.912], [1.261, 6.542, -5.903], [1.263, 2.18, -5.909], [5.032, 4.365, -5.911], [3.776, 2.181, -4.373], [3.782, 6.539, -4.368], [-0.0, 0.002, -4.369], [2.518, 4.356, -4.368], [0.0, 4.361, -4.371], [1.255, 2.184, -4.366], [1.259, 6.541, -4.364], [2.517, 8.722, -4.365], [3.778, 5.085, -3.855], [1.259, 5.086, -3.855], [0.001, 7.27, -3.853], [3.775, 0.729, -3.854], [2.521, 7.265, -3.855], [1.259, 0.73, -3.854], [-0.005, 2.91, -3.856], [2.518, 2.902, -3.854], [3.777, 5.088, -2.313], [1.259, 5.088, -2.313], [0.0, 7.268, -2.313], [3.777, 0.727, -2.313], [2.518, 7.268, -2.313], [1.259, 0.727, -2.313], [0.0, 2.907, -2.313], [2.518, 2.907, -2.313], [0.0, 5.814, -1.799], [2.518, 5.814, -1.799], [1.259, 7.995, -1.799], [0.0, 1.454, -1.799], [3.777, 7.995, -1.799], [2.518, 1.454, -1.799], [1.259, 3.634, -1.799], [3.777, 3.634, -1.799], [0.0, 5.814, -0.257], [2.518, 5.814, -0.257], [1.259, 7.995, -0.257], [0.0, 1.454, -0.257], [3.777, 7.995, -0.257], [2.518, 1.454, -0.257], [1.259, 3.634, -0.257], [3.777, 3.634, -0.257], [1.259, 6.541, 0.257], [3.777, 6.541, 0.257], [2.518, 8.722, 0.257], [1.259, 2.18, 0.257], [0.0, 0.0, 0.257], [3.777, 2.18, 0.257], [2.518, 4.361, 0.257], [0.0, 4.361, 0.257], [1.259, 6.541, 1.799], [3.777, 6.541, 1.799], [2.518, 8.722, 1.799], [1.259, 2.18, 1.799], [0.0, 0.0, 1.799], [3.777, 2.18, 1.799], [2.518, 4.361, 1.799], [0.0, 4.361, 1.799], [2.518, 7.268, 2.313], [0.0, 7.268, 2.313], [3.777, 0.727, 2.313], [2.518, 2.907, 2.313], [1.259, 0.727, 2.313], [0.0, 2.907, 2.313], [3.777, 5.088, 2.313], [1.259, 5.088, 2.313], [2.52, 7.266, 3.854], [0.0, 7.264, 3.853], [3.778, 0.729, 3.854], [2.513, 2.91, 3.855], [1.256, 0.731, 3.854], [-0.001, 2.907, 3.856], [3.776, 5.085, 3.854], [1.255, 5.084, 3.854], [2.518, 1.455, 4.367], [1.255, 3.632, 4.375], [2.515, 5.81, 4.365], [3.778, 7.996, 4.365], [-0.003, 5.811, 4.371], [1.259, 7.996, 4.361], [3.774, 3.63, 4.366], [-0.001, 1.456, 4.369], [2.518, 5.817, 5.906], [3.774, 7.993, 5.904], [5.032, 5.819, 5.913], [2.517, 1.45, 5.91], [1.256, 7.993, 5.9], [1.258, 3.633, 5.918], [3.779, 3.634, 5.909], [5.038, 1.45, 5.909], [2.514, -0.004, 6.416], [-0.001, 8.718, 6.417], [3.772, 6.543, 6.428], [1.258, 6.54, 6.422], [3.779, 2.179, 6.417], [1.261, 2.178, 6.425], [2.519, 4.362, 6.421], [5.033, 4.365, 6.427], [3.768, 6.539, 7.966], [5.033, -0.0, 7.954], [2.513, -0.001, 7.959], [1.25, 6.534, 7.959], [2.518, 4.359, 7.966], [1.261, 2.182, 7.975], [3.783, 2.178, 7.966], [-0.0, 4.365, 7.974], [2.501, 7.264, 8.463], [3.779, 0.721, 8.468], [5.027, 7.268, 8.476], [1.255, 0.726, 8.472], [0.005, 2.915, 8.486], [2.53, 2.905, 8.482], [3.769, 5.089, 8.499], [1.261, 5.081, 8.498], [2.464, 7.27, 9.86], [5.012, 7.236, 9.846], [1.244, 5.082, 9.876], [3.764, 5.132, 9.878], [3.791, 0.693, 9.874], [1.252, 0.724, 9.881], [0.023, 2.928, 9.896], [2.568, 2.897, 9.894], [3.763, 7.88, 11.165], [1.153, 7.944, 11.207], [2.442, 5.815, 11.218], [3.854, 3.791, 11.239], [1.33, 3.675, 11.237], [2.549, 1.411, 11.216], [5.037, 1.473, 11.234], [4.952, 6.206, 13.183], [4.276, 8.759, 13.412], [3.328, 2.471, 13.445], [2.181, 7.473, 13.439], [1.286, 1.237, 13.486], [2.721, 4.913, 13.472], [0.429, 3.689, 13.49], [3.486, 6.845, 15.489], [1.281, 5.623, 15.532], [4.169, 4.35, 15.524], [2.712, 0.606, 15.586], [0.608, 8.047, 15.587], [1.958, 3.125, 15.609], [4.876, 1.817, 15.603], [1.999, 7.439, 17.701], [4.889, 6.212, 17.698], [2.743, 4.984, 17.695], [1.282, 1.233, 17.687], [4.175, 8.672, 17.72], [0.567, 3.751, 17.677], [3.461, 2.468, 17.71], [0.574, 8.073, 19.874], [3.462, 6.8, 19.864], [1.258, 5.578, 19.907], [4.904, 1.886, 19.794], [2.787, 0.578, 19.787], [4.136, 4.377, 19.809], [2.032, 3.096, 19.81]]}}], "run_times": ["structure search with the learned potential PET-MAD, 6 runs (108 to 231 atoms): 1,052 to 1,483 s each on 16 vCPUs (AMD EPYC, Intel Xeon).", "r²SCAN relaxation in our DFT code (209 atoms): 944 s on 16 vCPUs (AMD EPYC).", "r²SCAN single point in our DFT code (209 atoms): 1,231 s on 16 vCPUs (AMD EPYC)."]}